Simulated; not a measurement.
{"series": "A free film of a compound in the phase polar orthorhombic (Pca2₁) with (001) faces, 2 layers of cations thick, at its crystal's own lattice, with 1 × (OH⁻ added on the polarisation's positive face and H⁺ added on its negative one) in the cell", "what_changes": "the compound", "about": "These values are gathered from the members' own records, and the series may have further members that aren't given here. A pair of members is compared in the methods that have both. The methods disagree on it if two put it in opposite orders, each by more than any stated margin, and it's otherwise too close to tell if one is within that margin. Signs are counted likewise. A percentage is null where the mean size is within the margin. Agreement between methods doesn't show that they're right.", "quantities": [{"quantity": "the mean surface energy of its two faces, against free H2O at 0 K, in J/m²", "methods_and_checks": ["Single points, in VASP unless another code is named, on r²SCAN+rVV10 structures that the learned potential PET-MAD searched, at 0 K with static nuclei. One-shot HSE06 is HSE06's energy and levels on r²SCAN+rVV10's orbitals, without self-consistency. It hasn't been checked against measurements. A search with twice the effort, from another seed, found a lower form, by over 0.02 J/m², in 3 of 34 films with an ending or moved ions that keep their phase. The largest gain was 0.09 J/m², or 8% of their mean surface energy. The records give the forms so found, but a film with no such start may have missed as much."], "members": [{"member": "HfO2", "note": "A film that we count as having left this phase is 0.02 J/m² lower in r²SCAN+rVV10. Its polar shift is only rough, and can be off by up to 40% of the crystal's. It's taken from its middle cations' bonded anions alone, as the film is too thin or too rearranged for their whole cages.", "r²SCAN+rVV10": 1.431, "r²SCAN": 1.241, "PBEsol": 1.15, "LDA": 1.254, "one-shot HSE06": 1.148, "HSE06": 1.143}, {"member": "ZrO2", "note": "A film that we count as having left this phase is 0.01 J/m² lower in r²SCAN+rVV10. Its polar shift is only rough, and can be off by up to 40% of the crystal's. It's taken from its middle cations' bonded anions alone, as the film is too thin or too rearranged for their whole cages.", "r²SCAN+rVV10": 1.291, "r²SCAN": 1.117, "PBEsol": 1.04, "LDA": 1.148, "one-shot HSE06": 1.048, "HSE06": 1.046}, {"member": "Hf0.5Zr0.5O2", "note": "A film that we count as having left this phase is 0.01 J/m² lower in r²SCAN+rVV10. Its polar shift is only rough, and can be off by up to 40% of the crystal's. It's taken from its middle cations' bonded anions alone, as the film is too thin or too rearranged for their whole cages.", "r²SCAN+rVV10": 1.345, "r²SCAN": 1.162, "PBEsol": 1.082, "LDA": 1.189, "one-shot HSE06": 1.083, "HSE06": 1.079}], "agreement": {"margin": 0.02, "all methods": {"on_each_member's_sign": {"agree": 3, "disagree": 0}, "on_each_pair's_order": {"agree": 3, "disagree": 0}}, "r²SCAN against r²SCAN+rVV10": {"on_each_member's_sign": {"agree": 3, "disagree": 0}, "on_each_pair's_order": {"agree": 3, "disagree": 0}, "mean_difference": -0.182, "mean_absolute_difference_as_percent_of_the_mean_size": 13.4, "mean_absolute_difference_in_changes_between_members_as_percent_of_their_mean_size": 11.4}, "PBEsol against r²SCAN+rVV10": {"on_each_member's_sign": {"agree": 3, "disagree": 0}, "on_each_pair's_order": {"agree": 3, "disagree": 0}, "mean_difference": -0.265, "mean_absolute_difference_as_percent_of_the_mean_size": 19.5, "mean_absolute_difference_in_changes_between_members_as_percent_of_their_mean_size": 21.4}, "LDA against r²SCAN+rVV10": {"on_each_member's_sign": {"agree": 3, "disagree": 0}, "on_each_pair's_order": {"agree": 3, "disagree": 0}, "mean_difference": -0.159, "mean_absolute_difference_as_percent_of_the_mean_size": 11.7, "mean_absolute_difference_in_changes_between_members_as_percent_of_their_mean_size": 24.3}, "one-shot HSE06 against r²SCAN+rVV10": {"on_each_member's_sign": {"agree": 3, "disagree": 0}, "on_each_pair's_order": {"agree": 3, "disagree": 0}, "mean_difference": -0.263, "mean_absolute_difference_as_percent_of_the_mean_size": 19.4, "mean_absolute_difference_in_changes_between_members_as_percent_of_their_mean_size": 28.6}, "HSE06 against r²SCAN+rVV10": {"on_each_member's_sign": {"agree": 3, "disagree": 0}, "on_each_pair's_order": {"agree": 3, "disagree": 0}, "mean_difference": -0.266, "mean_absolute_difference_as_percent_of_the_mean_size": 19.6, "mean_absolute_difference_in_changes_between_members_as_percent_of_their_mean_size": 30.7}}}, {"quantity": "the film's energy over the compound's usual crystal, against free H2O at 0 K, in meV per cation", "methods_and_checks": ["Single points, in VASP unless another code is named, on r²SCAN+rVV10 structures that the learned potential PET-MAD searched, at 0 K with static nuclei. One-shot HSE06 is HSE06's energy and levels on r²SCAN+rVV10's orbitals, without self-consistency. It hasn't been checked against measurements. A search with twice the effort, from another seed, found a lower form, by over 0.02 J/m², in 3 of 34 films with an ending or moved ions that keep their phase. The largest gain was 0.09 J/m², or 8% of their mean surface energy. The records give the forms so found, but a film with no such start may have missed as much."], "members": [{"member": "HfO2", "note": "A film that we count as having left this phase is 0.02 J/m² lower in r²SCAN+rVV10. Its polar shift is only rough, and can be off by up to 40% of the crystal's. It's taken from its middle cations' bonded anions alone, as the film is too thin or too rearranged for their whole cages.", "r²SCAN+rVV10": 1215.0, "r²SCAN": 1076.2, "PBEsol": 1000.1, "LDA": 1074.1, "one-shot HSE06": 1010.3, "HSE06": 1007.0}, {"member": "ZrO2", "note": "A film that we count as having left this phase is 0.01 J/m² lower in r²SCAN+rVV10. Its polar shift is only rough, and can be off by up to 40% of the crystal's. It's taken from its middle cations' bonded anions alone, as the film is too thin or too rearranged for their whole cages.", "r²SCAN+rVV10": 1110.3, "r²SCAN": 980.7, "PBEsol": 919.0, "LDA": 996.2, "one-shot HSE06": 935.1, "HSE06": 933.7}, {"member": "Hf0.5Zr0.5O2", "note": "A film that we count as having left this phase is 0.01 J/m² lower in r²SCAN+rVV10. Its polar shift is only rough, and can be off by up to 40% of the crystal's. It's taken from its middle cations' bonded anions alone, as the film is too thin or too rearranged for their whole cages.", "r²SCAN+rVV10": 1149.0, "r²SCAN": 1014.5, "PBEsol": 948.6, "LDA": 1024.7, "one-shot HSE06": 960.4, "HSE06": 957.8}], "agreement": {"margin": 3.0, "all methods": {"on_each_member's_sign": {"agree": 3, "disagree": 0}, "on_each_pair's_order": {"agree": 3, "disagree": 0}}, "r²SCAN against r²SCAN+rVV10": {"on_each_member's_sign": {"agree": 3, "disagree": 0}, "on_each_pair's_order": {"agree": 3, "disagree": 0}, "mean_difference": -134.0, "mean_absolute_difference_as_percent_of_the_mean_size": 11.6, "mean_absolute_difference_in_changes_between_members_as_percent_of_their_mean_size": 8.8}, "PBEsol against r²SCAN+rVV10": {"on_each_member's_sign": {"agree": 3, "disagree": 0}, "on_each_pair's_order": {"agree": 3, "disagree": 0}, "mean_difference": -202.0, "mean_absolute_difference_as_percent_of_the_mean_size": 17.5, "mean_absolute_difference_in_changes_between_members_as_percent_of_their_mean_size": 22.5}, "LDA against r²SCAN+rVV10": {"on_each_member's_sign": {"agree": 3, "disagree": 0}, "on_each_pair's_order": {"agree": 3, "disagree": 0}, "mean_difference": -126.0, "mean_absolute_difference_as_percent_of_the_mean_size": 10.9, "mean_absolute_difference_in_changes_between_members_as_percent_of_their_mean_size": 25.6}, "one-shot HSE06 against r²SCAN+rVV10": {"on_each_member's_sign": {"agree": 3, "disagree": 0}, "on_each_pair's_order": {"agree": 3, "disagree": 0}, "mean_difference": -190.0, "mean_absolute_difference_as_percent_of_the_mean_size": 16.4, "mean_absolute_difference_in_changes_between_members_as_percent_of_their_mean_size": 28.2}, "HSE06 against r²SCAN+rVV10": {"on_each_member's_sign": {"agree": 3, "disagree": 0}, "on_each_pair's_order": {"agree": 3, "disagree": 0}, "mean_difference": -192.0, "mean_absolute_difference_as_percent_of_the_mean_size": 16.6, "mean_absolute_difference_in_changes_between_members_as_percent_of_their_mean_size": 30.0}}}, {"quantity": "the film's gap, in eV", "methods_and_checks": ["Single points, in VASP unless another code is named, on r²SCAN+rVV10 structures that the learned potential PET-MAD searched, at 0 K with static nuclei. One-shot HSE06 is HSE06's energy and levels on r²SCAN+rVV10's orbitals, without self-consistency. The crystals' ionisation energies in HSE06, one-shot or self-consistent, against 9 from photoemission on oxides and GaN: 7% off on average (our mark is 10%), and 3 are too large in size; the changes between them are 71% off (mark 50%), and 24 of 27 go the right way. This missed our marks. A search with twice the effort, from another seed, found a lower form, by over 0.02 J/m², in 3 of 34 films with an ending or moved ions that keep their phase. The largest gain was 0.09 J/m², or 8% of their mean surface energy. The records give the forms so found, but a film with no such start may have missed as much. With hydrogen on the faces, the levels depend on which of several nearly tied arrangements is lowest. In 33 of our first 94 watered films with several forms, those within 0.1 eV of each other differed by over 0.5 eV in the vacuum's step, and by up to 1.9 eV, or 30% of an ionisation energy. One-shot gaps are wider than self-consistent ones by 10% in TiO2, 32% in CeO2, and within 5% of them in our other compounds that had both."], "members": [{"member": "HfO2", "note": "A film that we count as having left this phase is 0.02 J/m² lower in r²SCAN+rVV10. Its polar shift is only rough, and can be off by up to 40% of the crystal's. It's taken from its middle cations' bonded anions alone, as the film is too thin or too rearranged for their whole cages.", "r²SCAN+rVV10": 4.03, "one-shot HSE06": 5.18, "HSE06": 5.06}, {"member": "ZrO2", "note": "A film that we count as having left this phase is 0.01 J/m² lower in r²SCAN+rVV10. Its polar shift is only rough, and can be off by up to 40% of the crystal's. It's taken from its middle cations' bonded anions alone, as the film is too thin or too rearranged for their whole cages.", "r²SCAN+rVV10": 3.94, "one-shot HSE06": 5.2, "HSE06": 5.09}, {"member": "Hf0.5Zr0.5O2", "note": "A film that we count as having left this phase is 0.01 J/m² lower in r²SCAN+rVV10. Its polar shift is only rough, and can be off by up to 40% of the crystal's. It's taken from its middle cations' bonded anions alone, as the film is too thin or too rearranged for their whole cages.", "r²SCAN+rVV10": 4.07, "one-shot HSE06": 5.24, "HSE06": 5.14}], "agreement": {"margin": 0.05, "all methods": {"on_each_member's_sign": {"agree": 3, "disagree": 0}, "on_each_pair's_order": {"agree": 0, "disagree": 0, "too_close_to_tell": 3}}, "one-shot HSE06 against r²SCAN+rVV10": {"on_each_member's_sign": {"agree": 3, "disagree": 0}, "on_each_pair's_order": {"agree": 0, "disagree": 0, "too_close_to_tell": 3}, "mean_difference": 1.19, "mean_absolute_difference_as_percent_of_the_mean_size": 29.7, "mean_absolute_difference_in_changes_between_members_as_percent_of_their_mean_size": 84.6}, "HSE06 against r²SCAN+rVV10": {"on_each_member's_sign": {"agree": 3, "disagree": 0}, "on_each_pair's_order": {"agree": 0, "disagree": 0, "too_close_to_tell": 3}, "mean_difference": 1.08, "mean_absolute_difference_as_percent_of_the_mean_size": 27.0, "mean_absolute_difference_in_changes_between_members_as_percent_of_their_mean_size": 92.3}}}, {"quantity": "the crystal's ionisation energy through the film's faces, as their mean, in eV", "methods_and_checks": ["Single points, in VASP unless another code is named, on r²SCAN+rVV10 structures that the learned potential PET-MAD searched, at 0 K with static nuclei. One-shot HSE06 is HSE06's energy and levels on r²SCAN+rVV10's orbitals, without self-consistency. The crystals' ionisation energies in HSE06, one-shot or self-consistent, against 9 from photoemission on oxides and GaN: 7% off on average (our mark is 10%), and 3 are too large in size; the changes between them are 71% off (mark 50%), and 24 of 27 go the right way. This missed our marks. A search with twice the effort, from another seed, found a lower form, by over 0.02 J/m², in 3 of 34 films with an ending or moved ions that keep their phase. The largest gain was 0.09 J/m², or 8% of their mean surface energy. The records give the forms so found, but a film with no such start may have missed as much. With hydrogen on the faces, the levels depend on which of several nearly tied arrangements is lowest. In 33 of our first 94 watered films with several forms, those within 0.1 eV of each other differed by over 0.5 eV in the vacuum's step, and by up to 1.9 eV, or 30% of an ionisation energy. One-shot gaps are wider than self-consistent ones by 10% in TiO2, 32% in CeO2, and within 5% of them in our other compounds that had both."], "members": [{"member": "HfO2", "note": "A film that we count as having left this phase is 0.02 J/m² lower in r²SCAN+rVV10. Its polar shift is only rough, and can be off by up to 40% of the crystal's. It's taken from its middle cations' bonded anions alone, as the film is too thin or too rearranged for their whole cages.", "r²SCAN+rVV10": 6.88, "one-shot HSE06": 7.63, "HSE06": 7.62}, {"member": "ZrO2", "note": "A film that we count as having left this phase is 0.01 J/m² lower in r²SCAN+rVV10. Its polar shift is only rough, and can be off by up to 40% of the crystal's. It's taken from its middle cations' bonded anions alone, as the film is too thin or too rearranged for their whole cages.", "r²SCAN+rVV10": 6.77, "one-shot HSE06": 7.52, "HSE06": 7.52}, {"member": "Hf0.5Zr0.5O2", "note": "A film that we count as having left this phase is 0.01 J/m² lower in r²SCAN+rVV10. Its polar shift is only rough, and can be off by up to 40% of the crystal's. It's taken from its middle cations' bonded anions alone, as the film is too thin or too rearranged for their whole cages.", "r²SCAN+rVV10": 6.79, "one-shot HSE06": 7.55, "HSE06": 7.53}], "agreement": {"margin": 0.05, "all methods": {"on_each_member's_sign": {"agree": 3, "disagree": 0}, "on_each_pair's_order": {"agree": 2, "disagree": 0, "too_close_to_tell": 1}}, "one-shot HSE06 against r²SCAN+rVV10": {"on_each_member's_sign": {"agree": 3, "disagree": 0}, "on_each_pair's_order": {"agree": 2, "disagree": 0, "too_close_to_tell": 1}, "mean_difference": 0.753, "mean_absolute_difference_as_percent_of_the_mean_size": 11.1, "mean_absolute_difference_in_changes_between_members_as_percent_of_their_mean_size": 9.1}, "HSE06 against r²SCAN+rVV10": {"on_each_member's_sign": {"agree": 3, "disagree": 0}, "on_each_pair's_order": {"agree": 2, "disagree": 0, "too_close_to_tell": 1}, "mean_difference": 0.743, "mean_absolute_difference_as_percent_of_the_mean_size": 10.9, "mean_absolute_difference_in_changes_between_members_as_percent_of_their_mean_size": 9.1}}}, {"quantity": "the mean surface stress, in N/m", "methods_and_checks": ["Single points, in VASP unless another code is named, on r²SCAN+rVV10 structures that the learned potential PET-MAD searched, at 0 K with static nuclei. One-shot HSE06 is HSE06's energy and levels on r²SCAN+rVV10's orbitals, without self-consistency. It hasn't been checked against measurements. A search with twice the effort, from another seed, found a lower form, by over 0.02 J/m², in 3 of 34 films with an ending or moved ions that keep their phase. The largest gain was 0.09 J/m², or 8% of their mean surface energy. The records give the forms so found, but a film with no such start may have missed as much."], "members": [{"member": "HfO2", "note": "A film that we count as having left this phase is 0.02 J/m² lower in r²SCAN+rVV10. Its polar shift is only rough, and can be off by up to 40% of the crystal's. It's taken from its middle cations' bonded anions alone, as the film is too thin or too rearranged for their whole cages.", "r²SCAN+rVV10": 0.23}, {"member": "ZrO2", "note": "A film that we count as having left this phase is 0.01 J/m² lower in r²SCAN+rVV10. Its polar shift is only rough, and can be off by up to 40% of the crystal's. It's taken from its middle cations' bonded anions alone, as the film is too thin or too rearranged for their whole cages.", "r²SCAN+rVV10": 0.26}, {"member": "Hf0.5Zr0.5O2", "note": "A film that we count as having left this phase is 0.01 J/m² lower in r²SCAN+rVV10. Its polar shift is only rough, and can be off by up to 40% of the crystal's. It's taken from its middle cations' bonded anions alone, as the film is too thin or too rearranged for their whole cages.", "r²SCAN+rVV10": 0.23}]}, {"quantity": "the vacuum's level beside the polarisation's negative face, over that beside its positive one, in eV", "methods_and_checks": ["Single points, in VASP unless another code is named, on r²SCAN+rVV10 structures that the learned potential PET-MAD searched, at 0 K with static nuclei. One-shot HSE06 is HSE06's energy and levels on r²SCAN+rVV10's orbitals, without self-consistency. It hasn't been checked against measurements. A search with twice the effort, from another seed, found a lower form, by over 0.02 J/m², in 3 of 34 films with an ending or moved ions that keep their phase. The largest gain was 0.09 J/m², or 8% of their mean surface energy. The records give the forms so found, but a film with no such start may have missed as much. With hydrogen on the faces, the levels depend on which of several nearly tied arrangements is lowest. In 33 of our first 94 watered films with several forms, those within 0.1 eV of each other differed by over 0.5 eV in the vacuum's step, and by up to 1.9 eV, or 30% of an ionisation energy."], "members": [{"member": "HfO2", "note": "A film that we count as having left this phase is 0.02 J/m² lower in r²SCAN+rVV10. Its polar shift is only rough, and can be off by up to 40% of the crystal's. It's taken from its middle cations' bonded anions alone, as the film is too thin or too rearranged for their whole cages.", "r²SCAN+rVV10": -0.31, "r²SCAN": -0.31, "PBEsol": -0.34, "LDA": -0.36}, {"member": "ZrO2", "note": "A film that we count as having left this phase is 0.01 J/m² lower in r²SCAN+rVV10. Its polar shift is only rough, and can be off by up to 40% of the crystal's. It's taken from its middle cations' bonded anions alone, as the film is too thin or too rearranged for their whole cages.", "r²SCAN+rVV10": -0.29, "r²SCAN": -0.28, "PBEsol": -0.32, "LDA": -0.34}, {"member": "Hf0.5Zr0.5O2", "note": "A film that we count as having left this phase is 0.01 J/m² lower in r²SCAN+rVV10. Its polar shift is only rough, and can be off by up to 40% of the crystal's. It's taken from its middle cations' bonded anions alone, as the film is too thin or too rearranged for their whole cages.", "r²SCAN+rVV10": -0.38, "r²SCAN": -0.38, "PBEsol": -0.41, "LDA": -0.43}], "agreement": {"margin": 0.05, "all methods": {"on_each_member's_sign": {"agree": 3, "disagree": 0}, "on_each_pair's_order": {"agree": 2, "disagree": 0, "too_close_to_tell": 1}}, "r²SCAN against r²SCAN+rVV10": {"on_each_member's_sign": {"agree": 3, "disagree": 0}, "on_each_pair's_order": {"agree": 2, "disagree": 0, "too_close_to_tell": 1}, "mean_difference": 0.00333, "mean_absolute_difference_as_percent_of_the_mean_size": 1.0, "mean_absolute_difference_in_changes_between_members_as_percent_of_their_mean_size": 11.1}, "PBEsol against r²SCAN+rVV10": {"on_each_member's_sign": {"agree": 3, "disagree": 0}, "on_each_pair's_order": {"agree": 2, "disagree": 0, "too_close_to_tell": 1}, "mean_difference": -0.03, "mean_absolute_difference_as_percent_of_the_mean_size": 9.2, "mean_absolute_difference_in_changes_between_members_as_percent_of_their_mean_size": 0.0}, "LDA against r²SCAN+rVV10": {"on_each_member's_sign": {"agree": 3, "disagree": 0}, "on_each_pair's_order": {"agree": 2, "disagree": 0, "too_close_to_tell": 1}, "mean_difference": -0.05, "mean_absolute_difference_as_percent_of_the_mean_size": 15.3, "mean_absolute_difference_in_changes_between_members_as_percent_of_their_mean_size": 0.0}}}, {"quantity": "the polar shift in the film's middle, as a percentage of the crystal's", "methods_and_checks": ["Single points, in VASP unless another code is named, on r²SCAN+rVV10 structures that the learned potential PET-MAD searched, at 0 K with static nuclei. One-shot HSE06 is HSE06's energy and levels on r²SCAN+rVV10's orbitals, without self-consistency. It hasn't been checked against measurements. A search with twice the effort, from another seed, found a lower form, by over 0.02 J/m², in 3 of 34 films with an ending or moved ions that keep their phase. The largest gain was 0.09 J/m², or 8% of their mean surface energy. The records give the forms so found, but a film with no such start may have missed as much. With hydrogen on the faces, the levels depend on which of several nearly tied arrangements is lowest. In 33 of our first 94 watered films with several forms, those within 0.1 eV of each other differed by over 0.5 eV in the vacuum's step, and by up to 1.9 eV, or 30% of an ionisation energy."], "members": [{"member": "HfO2", "note": "A film that we count as having left this phase is 0.02 J/m² lower in r²SCAN+rVV10. Its polar shift is only rough, and can be off by up to 40% of the crystal's. It's taken from its middle cations' bonded anions alone, as the film is too thin or too rearranged for their whole cages."}, {"member": "ZrO2", "note": "A film that we count as having left this phase is 0.01 J/m² lower in r²SCAN+rVV10. Its polar shift is only rough, and can be off by up to 40% of the crystal's. It's taken from its middle cations' bonded anions alone, as the film is too thin or too rearranged for their whole cages."}, {"member": "Hf0.5Zr0.5O2", "note": "A film that we count as having left this phase is 0.01 J/m² lower in r²SCAN+rVV10. Its polar shift is only rough, and can be off by up to 40% of the crystal's. It's taken from its middle cations' bonded anions alone, as the film is too thin or too rearranged for their whole cages."}]}]}